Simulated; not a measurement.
{"formula": "GeS2", "space_group": "P4_2/nmc", "property": "point defect", "of": {"defect": "S on Ge's site"}, "method": {"name": "r²SCAN+rVV10 supercell at one k-point, searched from several starting structures in PBEsol, corrected for its size, and set against HSE06's band edges", "program": "VASP 6.6.1, with our DFT code for the band edges and the permittivity, and pydefect 0.10.1 for the correction"}, "notes": ["Charges from +2 to −2 were calculated, in a supercell of 48 atoms whose images lie 9.8 Å apart. There, at one mean-value k-point, away from Γ, VASP relaxed 18 defect structures with PBEsol, and then, with r²SCAN+rVV10, the best at each charge that the defect held. A relaxation stops, often at its first step in the second functional, once it is predicted to gain under 4 meV more in the first or 8 meV in the second, and that gain is counted. One that runs out of steps may have up to 50 meV left. The size correction (after Kumagai and Oba) uses a static permittivity of 5.2 to 10.1 by axis.", "The remaining notes are on the crystal's structure and ground state.", "A real form can lie above another if it is made at high pressure or temperature. DFT can also misrank two forms, as r²SCAN puts rutile above anatase, and hcp Co above bcc.", "The gap in r²SCAN+rVV10 is typically 20 to 30% too narrow, by our tests."], "caution": "Some of these results are doubtful; see the notes after them.", "structure": {"origin_choice": 2, "cell": {"a": 3.476, "c": 11.006}, "sites": [["Ge", "2a", 0.75, 0.25, 0.75], ["S", "4d", 0.25, 0.25, 0.1221]], "relaxed_in": "r²SCAN+rVV10", "starting_structure": "a calculated one from the Materials Project"}, "values": {"host_band_gap_eV": 2.26, "stable_charges": [2, 1, 0, -1, -2], "transition_levels": [{"charges": "+2/+1", "above_valence_band_eV": 0.04, "below_conduction_band_eV": 2.22}, {"charges": "+1/0", "above_valence_band_eV": 0.73, "below_conduction_band_eV": 1.54}, {"charges": "0/-1", "above_valence_band_eV": 1.3, "below_conduction_band_eV": 0.96}, {"charges": "-1/-2", "above_valence_band_eV": 1.66, "below_conduction_band_eV": 0.61}], "formation_energy_with_fermi_level_at_valence_band_top_eV": {"+2": 1.67, "+1": 1.71, "0": 2.44, "-1": 3.74, "-2": 5.4}, "formation_energy_with_fermi_level_in_mid_gap_eV": 2.44, "growth_for_these_energies": {"favours_the_defect": "most", "chemical_potentials_from_elements_at_0_K_eV": {"S": 0.0, "Ge": -1.12}, "in_equilibrium_with": ["elemental S"]}, "opposite_growth": {"chemical_potentials_from_elements_at_0_K_eV": {"S": -0.56, "Ge": 0.0}, "in_equilibrium_with": ["elemental Ge"], "adds_to_formation_energy_eV": 1.68}, "unpaired_electrons": {"+2": 0, "+1": 1, "0": 0, "-1": 1, "-2": 0}, "capture_of_a_carrier": {"charge_before": -1, "captures": "hole", "zero_phonon_line_eV": 1.3, "relaxation_energy_eV": 0.46, "mean_phonon_energy_meV": 23, "huang_rhys_factor": 20.0, "classical_barrier_to_nonradiative_capture_eV": 0.38, "emission_peak_if_radiative_eV": 0.84, "emission_width_at_300_K_eV": 0.38}}, "ground_state": {"method": "r²SCAN+rVV10", "program": "our DFT code", "energy_above_hull_meV_per_atom": 26, "magnetic_order": "none"}, "notes_on_the_results": {"notes": ["Aligned by the mean electrostatic potential, HSE06's valence-band top lies 0.46 eV below r²SCAN+rVV10's, and its conduction-band bottom 0.25 eV above r²SCAN+rVV10's, whose gap is 1.56 eV with the supercell's settings. Unless it is said below, a deep level stays put while those edges move, so its depth changes by that edge's shift.", "At a charge of +2, it has 3 S at 2.05 to 2.16 Å, where Ge had 4 S at 2.24 Å (of which 1 S is now 3.04 Å away), and lies 0.4 Å off the site, and one S atom has moved 1.1 Å off its site, and two S have formed a bond of 2.05 Å. At a charge of +1, with one unpaired electron and 78% of the atoms' spin on two S, it has 2 S at 2.06 Å, where Ge had 4 S at 2.24 Å (of which 2 S are now 2.71 to 3.07 Å away), and lies 0.5 Å off the site, and one S atom has moved 1.1 Å off its site, and two S have formed a bond of 2.06 Å. At a charge of 0, it has 3 S at 2.08 to 2.54 Å, where Ge had 4 S at 2.24 Å (of which 1 S is now 2.67 Å away). At a charge of −1, with one unpaired electron and 82% of the atoms' spin on three S, it has 2 S at 2.05 Å, where Ge had 4 S at 2.24 Å (of which 2 S are now 2.72 to 3.02 Å away), and lies 0.5 Å off the site. At a charge of −2, it has 3 S at 2.02 to 2.32 Å, where Ge had 4 S at 2.24 Å (of which 1 S is now 3.51 Å away), and lies 1.1 Å off the site, and one S atom has moved 0.9 Å towards the defect's site.", "At a charge of −1 the defect can capture a hole from the valence-band top, which frees 1.30 eV. The atoms then move, by 6.3 amu^½ Å in mass-weighted distance, and give 0.46 eV to phonons, so the emission peaks at 0.84 eV. Of that relaxation, 0.10 eV is the correction for the cell's size, mostly for the ions' polarisation beyond it. The motion and its forces are only those within the cell. By the forces that set off that motion, the phonons' mean energy is 23 meV, and so the Huang–Rhys factor is 20. That makes the band 0.24 eV wide at half its height in the cold, and 0.38 eV at 300 K. The two states' parabolas cross 0.38 eV up, which is the classical barrier to capture without light. Any error in HSE06's gap passes into these energies. Stiff modes rule the phonons' mean energy, so the Huang–Rhys factor is a lower bound. In our tests in GaN, this method's emission peaks were 0.15 to 0.9 eV too low.", "That near the valence-band top, and at so high a charge, (+2/+1) may not lie in the gap at all, given the error of the correction for the cell's size.", "The level (+2/+1) lies inside r²SCAN's own valence band, and would leave the gap if it moved with that edge to HSE06's. Only the nearest neighbours are listed, so longer bonds may be left out.", "The remaining notes are on the crystal's structure and ground state.", "The crystal lies 26 meV per atom above another structure of this formula, a measured one (COD 1528803) in space group I-42d, whose strongest bonds, judged by their lengths, form a three-dimensional network."], "on_the_method": {"known_error": "This sort of defect wasn't checked systematically, but donors' levels deeper than 0.1 eV were 0.4 eV from measured ones on average, and anion vacancies' 0.6 eV; formation energies were 0.5 eV off for Schottky and Frenkel pairs, nearly all in halides, and a like calculation of neutral oxygen vacancies was 0.8 eV off."}}, "run_times": {"this_property": ["Our DFT code, r²SCAN single point, 2 runs (6 atoms): 6 s (64 k-points) and 7 s (288 k-points) on 4 vCPUs (AMD EPYC).", "Our DFT code, r²SCAN single point with band energies, 2 runs (6 atoms, 64 k-points): 7 s (bands at 21 k-points) and 8 s (bands at 67 k-points) on 4 vCPUs (AMD EPYC).", "Our DFT code, HSE06 single point with band energies (6 atoms, 98 k-points, bands at 4 k-points): 30 s on 16 vCPUs (AMD EPYC).", "Our DFT code, r²SCAN single point with band energies (6 atoms, 144 k-points, bands at 4 k-points): 6 s on 4 vCPUs (AMD EPYC).", "Our DFT code, r²SCAN DFPT Γ-point phonons, permittivity and Born charges with their ground state (6 atoms, 128 k-points, 432-point k-mesh for the density and further k-points of its own for the field's response): 29 s on 16 vCPUs (AMD EPYC).", "pydefect, finite-size charge corrections, 18 runs: 2 to 4 s each on 4 vCPUs, summing to 48 s.", "Its runs, timed or not, include those on the perfect crystal, and any on an element, but not those behind its hull of competing phases."]}}